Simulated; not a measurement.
{"formula": "CsKCa2Sb2", "space_group": "P4mm", "property": "refractive index and optical absorption", "method": {"name": "r²SCAN+rVV10 by independent particles, moved to HSE06's gap, without excitons, local fields, phonons or spin–orbit coupling", "program": "dft", "known_error": "In our tests on 54 crystals with direct gaps over 1.2 eV, it missed the refractive index measured below the gap by 3% on average, while Abbe numbers were about a quarter too high, and absorption near the edge was often only half the measured."}, "notes": ["If p, d or f levels of Sb form a band edge, spin–orbit coupling mixes them, which can brighten a weak or forbidden transition, though not one that parity forbids.", "The onsets share the error of HSE06's gap. In our tests on 150 semiconductors to which it gave 1 to 4 eV, HSE06 missed the measured gap by 0.3 eV on average, and was up to about 1 eV too narrow in ionic ones.", "The remaining notes are on the crystal's structure and ground state.", "The gap in r²SCAN+rVV10 is typically 20 to 30% too narrow, by our tests."], "caution": "Some of these results are doubtful; see the notes after them.", "structure": {"cell": {"a": 5.366, "c": 8.488}, "sites": [["Cs", "1a", 0, 0, 0], ["K", "1b", 0.5, 0.5, 0.2699], ["Ca", "2c", 0.5, 0, 0.6332], ["Sb", "1a", 0, 0, 0.4397], ["Sb", "1b", 0.5, 0.5, 0.8298]], "relaxed_in": "r²SCAN+rVV10", "starting_structure": "a calculated one from the Open Quantum Materials Database"}, "values": {"refractive_index_at_long_wavelengths": 2.44, "electronic_permittivity": 5.96, "refractive_index_at_589_nm": 2.85, "refractive_index_at_589_nm_by_polarisation": {"across c": 2.84, "along c": 2.86}, "birefringence_at_long_wavelengths": 0.006, "birefringence_at_589_nm": 0.024, "abbe_number": null, "onset_of_direct_absorption_at_1_per_μm_eV": 2.43, "onset_above_band_gap_eV": 0.3, "onset_of_direct_absorption_at_10_per_μm_eV": 2.66, "direct_absorption_at_589_nm_per_μm": 0, "efficiency_of_an_ideal_solar_cell_0.5_μm_thick_by_direct_absorption_percent": 12.4}, "ground_state": {"method": "r²SCAN+rVV10", "program": "dft", "energy_above_hull_meV_per_atom": 17, "magnetic_order": "none"}, "notes_on_the_results": {"notes": ["Every transition is moved up by 0.31 eV, which makes the least direct gap 2.14 eV, as in HSE06. That is also its band gap, to within 0.02 eV.", "The transition across r²SCAN+rVV10's least direct gap, at M, is forbidden or nearly so: its Kane energy 2|p|²/m is under 0.01 eV. The first transition at that point whose mean Kane energy is 1 eV or more lies 0.28 eV higher.", "The polarisations' onsets lie close together: their spread, from where one reaches 1 per μm to where all do, is 0.07 eV.", "Up to 9 eV, the mean ε₂, smoothed by 0.1 eV, has peaks of 11 at 3.4 eV, 10 at 4.1 eV, 2.8 at 6.7 eV and 2.4 at 8.1 eV.", "The mean index rises by 0.6174 from 656 to 486 nm, for an Abbe number of 3.0, which doesn't count, since the crystal absorbs at or near those wavelengths.", "Sunlight (AM1.5G) offers 11.9 mA/cm² above the band gap of 2.13 eV, of which a film 500 nm thick on a mirror, with no reflection at its front, absorbs 7.4. With only the radiative loss of a perfect absorber with that gap, a film's efficiency would be 12.4%.", "Spin–orbit coupling, which is left out, narrows the least direct gap by 0.06 eV, and may move the onsets by as much. The absorption at 589 nm could then be much stronger."]}, "run_times": {"this_property": ["HSE06 single point with band energies (6 atoms, 75 k-points, bands at 6 k-points): 25 s on 16 vCPUs (Intel Xeon).", "r²SCAN+rVV10 single point with independent-particle optics (6 atoms, 64 k-points, 86 bands, k·p interpolation between the k-points): 45 s on 4 vCPUs (Intel Xeon).", "r²SCAN+rVV10 single point with independent-particle optics (6 atoms, 64 k-points, 1 k-point for the optics, 24 empty bands): 24 s on 4 vCPUs (Intel Xeon).", "Together these used 11 vCPU-minutes."]}}